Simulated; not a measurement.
{"formula": "CeSe2S", "space_group": "P2_1/m", "property": "spin–orbit splittings at the band edges", "method": {"name": "r²SCAN with spin–orbit coupling", "program": "dft", "known_error": "In our tests on 11 semiconductors with no atom heavier than tellurium, r²SCAN's split-off energies were typically 5% under the measured ones (in Carrier and Wei, arXiv:cond-mat/0403409), while its gaps are usually too narrow, and its spin splittings have had only one test against measurement (Sakano et al., arXiv:1205.3005)."}, "notes": ["The bands, and so the gap, were made self-consistent with spin–orbit coupling, with no atom moved.", "The crystal has an inversion, which with time reversal keeps every level twofold, so no band's spins are split.", "Coordinates of k are in the reciprocal axes of the conventional cell.", "The remaining notes are on the crystal's structure and ground state.", "r²SCAN leaves the 4f electron of trivalent Ce at the Fermi level, which can make an insulator a metal. A partly filled 4f shell has several states in r²SCAN, and a calculation can end in one that is up to 0.1 eV per atom above the lowest."], "caution": "The crystal's structure or ground state is in some doubt; see the notes after the results.", "values": {"r²SCAN_gap_without_the_coupling_eV": 0.75, "r²SCAN_gap_with_the_coupling_eV": 0.62, "valence_top_at": "near k = (0, 0.14, 0.47)", "conduction_bottom_at": "near k = (0, 0.33, 0)", "valence_spin_splitting_meV": 0, "valence_spin_splitting_coefficient_α_eV_Å": 0, "conduction_spin_splitting_meV": 0, "conduction_spin_splitting_coefficient_α_eV_Å": 0}, "structure": {"cell": {"a": 5.504, "b": 4.096, "c": 9.356, "beta": 97.28}, "sites": [["Ce", "2e", 0.2187, 0.25, 0.3551], ["Se", "2e", 0.0466, 0.25, 0.8238], ["Se", "2e", 0.6293, 0.25, 0.8443], ["S", "2e", 0.735, 0.25, 0.4419]], "relaxed_in": "r²SCAN+rVV10", "starting_structure": "a guess, made by putting other elements into another crystal's structure, and relaxing or resizing it with learned potentials"}, "ground_state": {"method": "r²SCAN+rVV10", "program": "dft", "energy_above_hull_meV_per_atom": 12, "magnetic_order": "none"}, "notes_on_the_results": {"notes": ["Without the coupling, neither edge is a threefold level that lies clear of the other bands, so no split-off energy is given.", "The remaining notes are on the crystal's structure and ground state.", "Another structure of this formula, one from Alexandria in space group Cmcm, lies 11 meV per atom below the crystal.", "At its size, the gap in r²SCAN+rVV10 is typically 20 to 40% too narrow, by our tests, and can be under half the real one.", "Its Ce comes out tetravalent, with no moment, which is doubtful in a compound without N, O, F or Cl: in our tests Ce was trivalent in all 30 such compounds that had a gap and a measured structure, though most of their formulas ask for that. So the real crystal, if it exists, may have moments on Ce, and then a narrower gap or none, whatever the method's usual error."]}, "run_times": {"this_property": ["r²SCAN single point, 2 runs (8 atoms): 14 s (48 k-points) and 23 s (180 k-points) on 4 vCPUs (Intel Xeon).", "r²SCAN single point with band energies (8 atoms, 120 k-points, bands at 186 k-points): 9 s on 16 vCPUs (AMD EPYC).", "r²SCAN single point with band energies, 2 runs (8 atoms, 120 k-points): 9 s (bands at 15 k-points) and 13 s (bands at 59 k-points) on 4 vCPUs (AMD EPYC).", "r²SCAN+SOC single point with band energies (8 atoms, 80 k-points, with a search for the band edges over many further k-points): 14 s on 16 vCPUs (AMD EPYC).", "Together these used 10 vCPU-minutes."]}}